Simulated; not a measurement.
{"formula": "LaTa2Ru3", "space_group": "P4/mmm", "property": "optical response and colour of a metal", "method": {"name": "r²SCAN", "program": "dft", "known_error": "In our tests on 21 metals, its reflectance near 633 nm missed the measured one by 4 percentage points in the median, but by 19 to 28 in copper, TiN and AuAl₂, and in an earlier test by 38 in VN."}, "notes": ["The spectrum is that of independent particles, without local fields or spin–orbit coupling. The free electrons' damping isn't calculated, but taken as 0.1 eV. The transitions between bands are smeared by 0.1 eV, and their lifetimes, which would smooth peaks and dips, are left out.", "A reflectance is a flat surface's at normal incidence, and the colour is that of its mirror reflection in daylight. They and ε are means over polarisations. The film is free-standing and has that mean ε, and the sunlight is AM1.5G. The sphere is far smaller than the wavelength, and a value for a range is a mean over photon energy. The dip is the lowest clear local minimum from 390 to 750 nm, and its place is only rough.", "r²SCAN misplaces the f levels of La, so the transitions from or to them are unreliable.", "The lowest plasmon is taken as the first energy at which ε₁ rises through zero with an ε₂ under 2, or under 5 if that zero is sharp. The strongest peak of energy loss can lie far higher. Over 8 eV ε₁ often grazes zero, so the plasmon can be many eV wide, and another zero could have counted. Its energy hasn't been tested against measurement."], "structure": {"cell": {"a": 3.158, "c": 10.787}, "sites": [["La", "1a", 0, 0, 0], ["Ta", "2g", 0, 0, 0.3457], ["Ru", "1d", 0.5, 0.5, 0.5], ["Ru", "2h", 0.5, 0.5, 0.2198]], "relaxed_in": "r²SCAN", "starting_structure": "a guess, made by putting other elements into another crystal's structure, and relaxing or resizing it with learned potentials"}, "values": {"unscreened_plasma_energy_of_free_electrons_eV": 4.5, "least_unscreened_plasma_energy_over_polarisations_eV": 4.13, "polarisation_of_plasmon_and_onset": "across c", "lowest_plasmon_eV": 12.29, "interband_onset_eV": null, "reflectance_percent": {"450 nm": 54, "550 nm": 55, "633 nm": 57, "650 nm": 57}, "permittivity_at_633_nm": {"ε1": 8.2, "ε2": 30}, "dip_in_reflectance": {"wavelength_nm": 490, "reflectance_percent": 52}, "interband_ε2": {"0.5 eV": 37, "0.75 eV": 24, "1 eV": 32, "1.25 eV": 27, "1.5 eV": 27, "2 eV": 29, "3 eV": 26, "5 eV": 14}, "colour_CIELAB": {"L*": 79, "a*": 2, "b*": 1, "C*": 2}, "sunlight_absorbed_by_an_opaque_piece_percent": 43, "daylight_through_a_10_nm_film_percent": 16, "width_of_hyperbolic_range_eV": 0.0, "absorption_of_a_small_sphere_in_water_um2_per_um3": {"400 to 700 nm": 9.1, "700 to 1350 nm": 3.8}, "mean_interband_ε2_from_800_to_2500_nm": 28}, "ground_state": {"method": "r²SCAN", "program": "dft", "energy_above_hull_meV_per_atom": 13, "magnetic_order": "none"}, "notes_on_the_results": {"notes": ["The free electrons' plasma energy is 4.50 eV (4.7 across c and 4.1 along c). The plasmon is given for light polarised across c, where the crystal conducts best. That polarisation's ε₁ first rises through zero at 0.74 eV, but with an ε₂ of 27 that is too damped to count as a plasmon. The lowest zero that is sharp, or has little loss, is the plasmon at 12.29 eV.", "Up to 8 eV, the mean ε₂ of the transitions between bands has a local peak of 32 at 1.0 eV. For light polarised across c, the ε₂ of the transitions between bands is already over 1 at 0.3 eV, the lowest energy that is looked at, so no onset is given. A clear window, in which it stays under 1 just above the plasmon, is looked for only where the plasmon lies under 5 eV.", "At 633 nm, depending on the polarisation, it reflects 58% across c and 55% along c, a contrast of 3 points.", "The absorption of a small sphere of it in water has no strong, clear peak between 0.5 and 5 eV, but rises to 39 μm² per μm³ by 5 eV. The sphere's plasmon needs ε₁ near −3.5 and a small ε₂.", "From 2.98 eV to 3.66 eV, ε₁ is negative for one polarisation and positive for another, and that is the widest of several such stretches. But to count as hyperbolic it has to be larger in size than ε₂ in both, and no such range is 0.05 eV wide. Within that stretch it comes nearest at 3.11 eV, where ε is −3.1 + 24i across c and 2.6 + 21i along c."]}, "run_times": {"this_property": ["r²SCAN single point with independent-particle optics (6 atoms, 588 k-points, 147-point k-mesh for the optics, 113 bands, k·p interpolation between the k-points): 54 s on 4 vCPUs (AMD EPYC)."]}}